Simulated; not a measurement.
{"formula": "HgC4N3H5Cl2", "space_group": "P2_1/m", "property": "spin–orbit splittings at the band edges", "method": {"name": "r²SCAN with spin–orbit coupling", "program": "dft", "known_error": "In our tests on 11 semiconductors with no atom heavier than tellurium, r²SCAN's split-off energies were typically 5% under the measured ones (in Carrier and Wei, arXiv:cond-mat/0403409), while its gaps are usually too narrow, and its spin splittings have had only one test against measurement (Sakano et al., arXiv:1205.3005)."}, "notes": ["The bands, and so the gap, were made self-consistent with spin–orbit coupling, with no atom moved.", "The crystal has an inversion, which with time reversal keeps every level twofold, so no band's spins are split.", "The remaining notes are on the crystal's structure and ground state.", "The gap in r²SCAN+rVV10 is typically 20 to 30% too narrow, by our tests."], "values": {"r²SCAN_gap_without_the_coupling_eV": 2.88, "r²SCAN_gap_with_the_coupling_eV": 2.85, "valence_top_at": "Γ", "conduction_bottom_at": "Γ", "valence_spin_splitting_meV": 0, "valence_spin_splitting_coefficient_α_eV_Å": 0, "conduction_spin_splitting_meV": 0, "conduction_spin_splitting_coefficient_α_eV_Å": 0}, "structure": {"cell": {"a": 3.756, "b": 13.801, "c": 7.025, "beta": 96.64}, "sites": [["Hg", "2a", 0, 0, 0], ["C", "2e", 0.0674, 0.25, 0.083], ["C", "2e", 0.8635, 0.25, 0.4391], ["C", "4f", 0.0861, 0.6646, 0.6581], ["N", "2e", 0.1791, 0.25, 0.9094], ["N", "4f", 0.012, 0.1636, 0.1656], ["H", "2e", 0.7842, 0.25, 0.582], ["H", "4f", 0.128, 0.5946, 0.5943], ["H", "4f", 0.2663, 0.1872, 0.8559], ["Cl", "4f", 0.4781, 0.555, 0.2532]], "relaxed_in": "r²SCAN+rVV10", "starting_structure": "a measured one from the Crystallography Open Database"}, "ground_state": {"method": "r²SCAN+rVV10", "program": "dft", "energy_above_hull_meV_per_atom": 184, "magnetic_order": "none"}, "notes_on_the_results": {"notes": ["Without the coupling, the valence edge at Γ has three levels within 210 meV. With it, the second pair of levels there lies 208 meV lower than the first, and the third 248 meV lower. The closest fit to one threefold level has a split-off energy of 108 meV, with the reverse of the coupling's sign in p orbitals. That doesn't count as a value, since the fit misses one of the levels by 19 meV.", "Without the coupling, the conduction edge isn't a threefold level that lies clear of the other bands, so it gets no split-off energy."]}, "run_times": {"this_property": ["r²SCAN single point (30 atoms, 36 k-points): 15 s on 4 vCPUs (AMD EPYC).", "r²SCAN single point (30 atoms, 112 k-points): 12 s on 16 vCPUs (AMD EPYC).", "r²SCAN single point with band energies (30 atoms, 36 k-points, bands at 73 k-points): 17 s on 16 vCPUs (AMD EPYC).", "r²SCAN single point with band energies (30 atoms, 36 k-points, bands at 5 k-points): 16 s on 4 vCPUs (AMD EPYC).", "r²SCAN+SOC single point with band energies (30 atoms, 36 k-points, with a search for the band edges over many further k-points): 16 s on 16 vCPUs (AMD EPYC).", "Together these used 14 vCPU-minutes."]}}